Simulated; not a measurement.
{"material": "amorphous SiO₂/largely crystalline HfO₂ with an oxide layer of 75% Ti and 25% Yb", "family": "dipole layers between amorphous silica and largely crystalline hafnia", "design": {"dopant": "Ti", "codopant": "Yb", "share": 25}, "added_cations_1e14_per_cm2": {"Ti": 5.44, "Yb": 1.81}, "method": "Learned potentials made this structure. NEP89 quenched the two films, and PET-MAD relaxed them, and then, with every mass set to 25 u, melted the middle of the stack at 5000 K, held it at 3200 K for 4.5 ps, cooled it to 1400 K in 9 ps and then to 100 K, and relaxed it. r²SCAN in VASP at 420 eV (PAW, Γ point, dipole correction) then relaxed it for up to 12 steps, towards 0.12 eV/Å. Atoms tagged 0 stayed where the potentials put them, and those tagged 2 moved as one body. A threshold shift is the vacuum step of a blank, which is the same stack with a layer of HfO₂, less this stack's. The learned potential is poor for open 4f shells, so it melted Lu in place of Yb, and only the DFT relaxation tells the two apart. There Yb is trivalent, with its 4f electrons held in the core, so their levels are left out of the gap. Our DFT code has no PAW file of Eu, Gd or Yb with 4f in the core, so VASP calculated these cells. The undoped ones are our DFT code's.", "check_against_measurements": "This method missed its check: for six elements, differences between mean shifts were 0.32 V off, where 0.25 was allowed and predicting no change gives 0.44. That supports a large change's direction, and not its size. The other quantities are unchecked. Measured with Ti alone, in other stacks: about +0.25 V for 1 nm of its oxide (Maeng et al., Applied Physics Letters 96, 082905, 2010). No measured shift was compared for Yb.", "limits": "There is no silicon channel, gate metal or fixed charge, and the layer was put at the interface by hand. The potentials have no explicit long-range electrostatics. PET-MAD's energies favour large dipoles more than r²SCAN's do, so it probably exaggerates differences between layers. The slab's free faces can set its gap. The melt's height is fixed by an assumed volume for each oxide, which the added thickness mostly repeats.", "note": "This is one small glass. Its step scatters from glass to glass by 0.6 to 1.2 V, depending on the layer, so only the mean of many is a prediction. A state's shares are of its weight inside VASP's PAW spheres, and another division would give other shares.", "zero_of_the_shifts": "The blank only adds HfO₂ to HfO₂, which should shift nothing, yet its vacuum step lies 0.26 ± 0.05 V from that of the stack with no layer, for an unknown cause. So the zero of these shifts is unsure by about that much, and those from the blank were mostly more negative than the measured ones. This layer's mean shift is negative from the blank and positive from the stack with no layer, so the calculation doesn't show which way it moves a threshold.", "threshold_shift_of_all_cells_V": {"mean": -0.087, "standard_error": 0.07, "cells": 126, "mean_from_the_stack_with_no_layer": 0.182}, "r2SCAN": {"vacuum_step_hafnia_less_silica_eV": -1.646, "slab_gap_eV": 3.073, "highest_filled_state_shares": {"O": 0.92, "Si": 0.0, "Hf": 0.06, "Ti": 0.01, "Yb": 0.0}, "lowest_empty_state_shares": {"O": 0.08, "Si": 0.0, "Hf": 0.05, "Ti": 0.87, "Yb": 0.0}, "threshold_shift_V": 0.185, "largest_force_left_eV_per_angstrom": 0.283, "dopants": {"Ti": {"effective_coordination_number": 4.41, "oxygen_bond_angstrom": 1.881, "share_of_its_oxygens_on_Si": 0.36, "share_of_its_oxygens_on_Hf": 0.6}, "Yb": {"effective_coordination_number": 5.34, "oxygen_bond_angstrom": 2.254, "share_of_its_oxygens_on_Si": 0.25, "share_of_its_oxygens_on_Hf": 0.75}}, "Si_O_Si_bridges": 42, "oxygens_on_one_Si": 12, "O_O_bonds": 0}, "structure_from_the_learned_potentials": {"cell_angstrom": [10.5, 10.5, 29.0], "elements": "O Si O O O O O O O O O O O Si Si Si O O Si Si O O O O Si Si O Si Si O Si O Si O O O O Si O Si Si O O O Si O O O O O Si O O O O O O O Si O Si O Si O O Si Si Si Si O O O Hf O O Hf Hf O O O O O O O O O O O O Hf O O O Hf O Hf O O O O O O Hf O Hf O O Hf Hf Hf O O Hf O O O Hf Hf O O O O Hf O Hf Hf O Hf O Hf O Hf O O Hf Hf O O O Hf O O O Hf Ti O O Yb O Ti O O O Ti O O O Ti O O O Ti O Ti O O Yb", "tags": "01100111000100001100110111110001100100111000001010010110000111100011001111121122222111212221111211212221112211212222112211212122112221122211121211111111111111111111111", "positions_angstrom": [[9.02, 7.674, 6.26], [9.992, 8.521, 11.377], [3.283, 7.479, 10.851], [6.569, 7.898, 8.87], [5.704, 0.952, 7.912], [3.779, 6.836, 15.315], [7.549, 6.436, 12.867], [2.694, 1.698, 9.929], [7.184, 9.766, 6.323], [5.627, 4.313, 5.694], [6.888, 3.154, 7.579], [1.215, 3.027, 11.487], [9.786, 10.264, 6.22], [10.114, 6.482, 6.599], [3.222, 9.884, 6.541], [6.782, 3.162, 5.951], [10.334, 10.076, 11.523], [1.217, 6.455, 14.775], [4.653, 4.762, 6.96], [9.652, 3.538, 6.235], [5.85, 6.127, 10.68], [0.637, 7.601, 10.679], [3.261, 10.345, 8.093], [5.858, 2.714, 9.945], [6.26, 5.678, 12.194], [1.964, 6.876, 10.117], [2.274, 9.799, 10.368], [0.991, 4.981, 14.098], [9.175, 4.836, 8.857], [6.327, 1.685, 5.46], [5.993, 0.391, 6.388], [6.953, 10.078, 10.322], [3.233, 8.995, 11.416], [0.166, 2.249, 6.094], [3.303, 5.57, 6.536], [0.284, 5.119, 12.659], [5.41, 5.811, 7.926], [2.508, 6.942, 6.953], [4.695, 9.632, 11.621], [5.606, 2.754, 11.544], [7.701, 8.866, 9.548], [2.224, 7.022, 8.545], [3.272, 8.268, 6.46], [9.987, 6.098, 8.191], [8.67, 9.215, 6.751], [1.891, 0.118, 5.919], [8.613, 8.091, 10.624], [4.352, 3.371, 7.797], [6.092, 1.309, 12.122], [10.084, 5.055, 5.788], [0.534, 0.724, 6.623], [9.806, 4.437, 10.287], [1.067, 7.062, 6.241], [2.489, 1.272, 12.798], [6.376, 4.034, 12.19], [8.748, 9.251, 8.372], [8.274, 3.358, 5.379], [9.363, 3.619, 7.818], [5.638, 2.512, 8.385], [4.008, 3.019, 11.747], [6.224, 10.207, 11.781], [5.985, 5.188, 15.623], [0.629, 4.493, 11.202], [4.597, 10.316, 5.82], [0.81, 0.624, 8.252], [6.348, 6.304, 9.126], [2.619, 2.229, 11.463], [5.264, 6.425, 14.848], [2.168, 0.381, 9.142], [7.698, 5.417, 9.121], [7.056, 9.342, 12.883], [1.815, 5.306, 10.466], [1.662, 4.498, 19.468], [1.223, 9.211, 15.102], [1.248, 4.717, 17.442], [1.734, 0.822, 23.188], [1.32, 0.456, 19.609], [5.077, 3.534, 17.717], [3.483, 7.221, 23.62], [3.483, 10.028, 23.561], [6.982, 10.03, 23.568], [6.985, 1.971, 23.619], [3.484, 4.778, 23.566], [0.309, 6.182, 19.55], [7.042, 0.569, 19.308], [3.512, 3.559, 19.866], [8.724, 4.825, 21.612], [1.008, 7.583, 17.216], [8.732, 7.546, 21.805], [8.733, 0.824, 23.191], [5.232, 10.073, 21.607], [6.759, 10.406, 15.542], [2.999, 6.089, 19.176], [5.158, 9.866, 19.379], [0.119, 8.927, 20.002], [1.734, 6.073, 23.193], [3.877, 9.43, 15.167], [9.729, 8.094, 12.949], [8.722, 10.074, 21.606], [9.304, 3.635, 17.844], [6.981, 4.781, 23.574], [5.232, 4.825, 21.611], [5.235, 0.823, 23.192], [5.093, 6.124, 13.251], [1.698, 7.663, 19.128], [9.181, 6.131, 17.367], [3.483, 1.969, 23.618], [10.484, 3.409, 22.093], [10.29, 9.496, 16.452], [0.537, 2.75, 16.656], [1.731, 4.82, 21.61], [7.211, 2.032, 17.049], [3.485, 8.658, 22.09], [1.734, 2.294, 21.801], [5.234, 7.546, 21.807], [1.731, 10.069, 21.605], [6.06, 3.209, 15.823], [8.957, 5.11, 19.239], [10.481, 10.028, 23.558], [10.484, 7.221, 23.618], [3.445, 8.69, 19.877], [1.526, 2.326, 18.616], [10.484, 8.658, 22.088], [6.886, 8.707, 20.05], [6.984, 3.414, 22.095], [8.238, 2.16, 18.755], [6.985, 7.222, 23.621], [3.484, 3.41, 22.092], [10.36, 3.721, 20.082], [3.646, 2.164, 18.176], [10.485, 1.969, 23.617], [8.732, 6.075, 23.196], [5.236, 2.296, 21.806], [9.68, 1.135, 16.882], [8.59, 9.719, 19.59], [5.235, 6.074, 23.196], [8.734, 2.298, 21.804], [10.482, 4.779, 23.564], [7.062, 6.075, 18.644], [7.52, 7.385, 17.053], [2.627, 2.511, 16.437], [1.734, 7.543, 21.803], [9.755, 0.937, 19.529], [6.983, 8.663, 22.092], [2.66, 8.185, 14.616], [4.744, 0.452, 17.548], [0.031, 4.35, 15.287], [0.669, 0.024, 13.406], [1.253, 9.991, 17.934], [8.089, 7.999, 13.723], [8.707, 8.913, 17.746], [0.973, 1.761, 14.856], [2.458, 8.86, 12.87], [5.307, 9.694, 16.254], [5.777, 8.601, 17.705], [2.35, 4.078, 14.006], [8.896, 7.845, 15.475], [2.778, 2.39, 14.501], [4.605, 2.373, 14.823], [3.431, 0.771, 19.643], [7.286, 3.625, 19.817], [0.321, 6.006, 16.518], [6.321, 7.652, 15.267], [8.161, 1.103, 15.543], [9.406, 10.395, 14.752], [7.63, 2.521, 14.649], [5.222, 5.008, 19.317]]}, "structure_after_r2SCAN": {"cell_angstrom": [10.5, 10.5, 29.0], "elements": "O Si O O O O O O O O O O O Si Si Si O O Si Si O O O O Si Si O Si Si O Si O Si O O O O Si O Si Si O O O Si O O O O O Si O O O O O O O Si O Si O Si O O Si Si Si Si O O O Hf O O Hf Hf O O O O O O O O O O O O Hf O O O Hf O Hf O O O O O O Hf O Hf O O Hf Hf Hf O O Hf O O O Hf Hf O O O O Hf O Hf Hf O Hf O Hf O Hf O O Hf Hf O O O Hf O O O Hf Ti O O Yb O Ti O O O Ti O O O Ti O O O Ti O Ti O O Yb", "tags": "01100111000100001100110111110001100100111000001010010110000111100011001111121122222111212221111211212221112211212222112211212122112221122211121211111111111111111111111", "positions_angstrom": [[9.02, 7.674, 6.26], [9.936, 8.516, 11.317], [3.206, 7.47, 10.897], [6.569, 7.898, 8.87], [5.704, 0.952, 7.912], [3.458, 6.859, 15.107], [7.439, 6.435, 12.847], [2.686, 1.68, 9.959], [7.184, 9.766, 6.323], [5.627, 4.313, 5.694], [6.888, 3.154, 7.579], [1.166, 3.04, 11.483], [9.786, 10.264, 6.22], [10.114, 6.482, 6.599], [3.222, 9.884, 6.541], [6.782, 3.162, 5.951], [10.22, 10.086, 11.421], [0.859, 6.515, 14.737], [4.653, 4.762, 6.96], [9.652, 3.538, 6.235], [5.8, 6.117, 10.653], [0.575, 7.587, 10.636], [3.261, 10.345, 8.093], [5.783, 2.701, 9.952], [6.173, 5.652, 12.167], [1.921, 6.868, 10.104], [2.194, 9.78, 10.339], [0.677, 5.048, 14.047], [9.175, 4.836, 8.857], [6.327, 1.685, 5.46], [5.993, 0.391, 6.388], [6.862, 10.078, 10.291], [3.109, 8.998, 11.425], [0.166, 2.249, 6.094], [3.303, 5.57, 6.536], [0.146, 5.203, 12.539], [5.41, 5.811, 7.926], [2.508, 6.942, 6.953], [4.559, 9.662, 11.633], [5.537, 2.739, 11.548], [7.669, 8.893, 9.531], [2.224, 7.022, 8.545], [3.272, 8.268, 6.46], [9.987, 6.098, 8.191], [8.67, 9.215, 6.751], [1.891, 0.118, 5.919], [8.54, 8.077, 10.611], [4.352, 3.371, 7.797], [6.024, 1.293, 12.12], [10.084, 5.055, 5.788], [0.534, 0.724, 6.623], [9.77, 4.373, 10.264], [1.067, 7.062, 6.241], [2.28, 1.255, 12.809], [6.325, 4.019, 12.161], [8.748, 9.251, 8.372], [8.274, 3.358, 5.379], [9.363, 3.619, 7.818], [5.638, 2.512, 8.385], [3.941, 2.978, 11.814], [6.105, 10.2, 11.736], [5.673, 5.322, 15.696], [0.586, 4.494, 11.162], [4.597, 10.316, 5.82], [0.81, 0.624, 8.252], [6.348, 6.304, 9.126], [2.55, 2.208, 11.488], [4.973, 6.468, 14.742], [2.168, 0.381, 9.142], [7.698, 5.417, 9.121], [6.92, 9.308, 12.811], [1.775, 5.292, 10.422], [1.002, 4.448, 19.278], [0.796, 9.238, 15.036], [0.553, 4.732, 17.296], [1.079, 0.768, 22.987], [0.72, 0.467, 19.44], [4.518, 3.541, 17.605], [2.828, 7.167, 23.418], [2.828, 9.974, 23.359], [6.327, 9.976, 23.367], [6.33, 1.917, 23.417], [2.829, 4.724, 23.364], [-0.326, 6.12, 19.446], [6.446, 0.544, 19.176], [2.881, 3.542, 19.695], [8.069, 4.771, 21.411], [0.384, 7.572, 17.14], [8.078, 7.492, 21.603], [8.078, 0.77, 22.989], [4.577, 10.019, 21.405], [6.255, 10.464, 15.321], [2.353, 6.038, 19.012], [4.555, 9.835, 19.216], [-0.557, 8.85, 19.821], [1.079, 6.019, 22.991], [3.385, 9.487, 15.14], [9.667, 8.135, 12.904], [8.068, 10.02, 21.405], [8.623, 3.615, 17.662], [6.326, 4.727, 23.372], [4.578, 4.771, 21.41], [4.58, 0.769, 22.99], [4.952, 6.035, 13.183], [1.061, 7.614, 19.042], [8.564, 6.104, 17.308], [2.828, 1.915, 23.417], [9.829, 3.355, 21.891], [9.806, 9.437, 16.333], [-0.024, 2.779, 16.469], [1.076, 4.766, 21.408], [6.679, 1.951, 16.951], [2.83, 8.605, 21.888], [1.079, 2.24, 21.599], [4.579, 7.492, 21.605], [1.076, 10.015, 21.404], [5.666, 3.288, 15.825], [8.316, 5.068, 19.108], [9.826, 9.974, 23.356], [9.83, 7.167, 23.417], [2.822, 8.646, 19.718], [0.921, 2.324, 18.455], [9.829, 8.604, 21.887], [6.26, 8.675, 19.864], [6.329, 3.36, 21.894], [7.668, 2.133, 18.675], [6.33, 7.168, 23.419], [2.829, 3.356, 21.891], [9.694, 3.638, 19.884], [3.087, 2.16, 18.058], [9.83, 1.916, 23.416], [8.077, 6.021, 22.994], [4.581, 2.242, 21.605], [9.232, 1.13, 16.686], [7.964, 9.664, 19.396], [4.58, 6.02, 22.995], [8.079, 2.244, 21.603], [9.828, 4.725, 23.362], [6.443, 6.078, 18.543], [6.958, 7.314, 16.937], [2.07, 2.488, 16.351], [1.079, 7.489, 21.601], [9.152, 0.868, 19.34], [6.328, 8.609, 21.891], [2.238, 8.177, 14.543], [4.216, 0.484, 17.454], [-0.45, 4.423, 15.084], [0.316, 0.069, 13.374], [0.71, 9.948, 17.823], [7.992, 8.021, 13.635], [8.098, 8.921, 17.534], [0.505, 1.857, 14.658], [2.232, 8.882, 12.821], [4.835, 9.771, 16.145], [5.215, 8.6, 17.549], [2.039, 4.152, 14.05], [8.673, 7.67, 15.408], [2.397, 2.423, 14.463], [4.215, 2.44, 14.868], [2.811, 0.757, 19.493], [6.653, 3.585, 19.67], [-0.356, 6.081, 16.323], [5.98, 7.726, 15.13], [7.687, 1.106, 15.404], [8.936, 10.292, 14.617], [7.226, 2.628, 14.624], [4.55, 5.046, 19.148]]}, "run_times": ["melt and quench of 2 cells with the learned potential PET-MAD, 64 runs (167 atoms): 2,597 to 5,814 s each on 4 vCPUs (AMD EPYC, Intel Xeon).", "r²SCAN relaxation in VASP, 128 runs (167 atoms): 1,083 to 16,173 s each on 16 vCPUs (AMD EPYC, Intel Xeon).", "HSE06 single point in VASP, 4 runs (167 atoms): 1,856 to 2,210 s each on 16 vCPUs (AMD EPYC, Intel Xeon)."]}